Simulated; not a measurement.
{"formula": "Sn4Te3S", "space_group": "Pmn2_1", "property": "refractive index and optical absorption", "method": {"name": "r²SCAN+rVV10 by independent particles, moved to HSE06's gap, without excitons, local fields, phonons or spin–orbit coupling", "program": "dft", "known_error": "In our tests on 54 crystals with direct gaps over 1.2 eV, it missed the refractive index measured below the gap by 3% on average, while Abbe numbers were about a quarter too high, and absorption near the edge was often only half the measured."}, "notes": ["If p, d or f levels of Te form a band edge, spin–orbit coupling mixes them, which can brighten a weak or forbidden transition, though not one that parity forbids.", "Coordinates of k are in the reciprocal axes of the conventional cell.", "The remaining notes are on the crystal's structure and ground state.", "The ground state's two gaps alone don't show whether spin–orbit coupling has inverted the bands."], "caution": "Some of these results are doubtful; see the notes after them.", "values": {"refractive_index_at_long_wavelengths": 6.49, "electronic_permittivity": 42.1, "refractive_index_at_589_nm": 3.76, "refractive_index_at_589_nm_by_polarisation": {"along a": 4.12, "along b": 3.54, "along c": 3.59}, "birefringence_at_long_wavelengths": 0.499, "birefringence_at_589_nm": 0.574, "abbe_number": null, "onset_of_direct_absorption_at_1_per_μm_eV": 0.34, "onset_above_band_gap_eV": 0.05, "onset_of_direct_absorption_at_10_per_μm_eV": 0.85, "direct_absorption_at_589_nm_per_μm": 100, "efficiency_of_an_ideal_solar_cell_0.5_μm_thick_by_direct_absorption_percent": 4.4}, "structure": {"cell": {"a": 12.424, "b": 6.296, "c": 6.294}, "sites": [["Sn", "2a", 0, 0.2056, 0], ["Sn", "2a", 0, 0.7651, 0.4508], ["Sn", "4b", 0.2412, 0.7493, 0.9994], ["Te", "2a", 0, 0.2493, 0.5093], ["Te", "4b", 0.2498, 0.7504, 0.507], ["S", "2a", 0, 0.7854, 0.03]], "relaxed_in": "r²SCAN+rVV10", "starting_structure": "a calculated one from the Alexandria database"}, "ground_state": {"method": "r²SCAN+rVV10", "program": "dft", "energy_above_hull_meV_per_atom": 48, "magnetic_order": "none"}, "notes_on_the_results": {"notes": ["Every transition is moved up by 0.07 eV, which makes the least direct gap 0.29 eV, as in HSE06. That is also its band gap.", "The transition across r²SCAN+rVV10's least direct gap, at a point near k = (0, 0.45, 0.43), is weak: its Kane energy 2|p|²/m is 0.09 eV, as a mean over polarisations (0.00 along a, 0.16 along b and 0.12 along c). The first transition at that point whose mean Kane energy is 1 eV or more lies 0.10 eV higher.", "The polarisations' onsets lie close together: their spread, from where one reaches 1 per μm to where all do, is 0.01 eV.", "Up to 7 eV, the mean ε₂, smoothed by 0.1 eV, has peaks of 56 at 1.6 eV and 5.0 at 6.5 eV.", "Light of 589 nm lies above the direct gap, so the index there is the real part of a complex one, which we haven't tested and which can change fast with the wavelength. The mean index doesn't rise from 656 nm to 486, where it is 4.56 and 2.47, so it has no Abbe number.", "Sunlight (AM1.5G) offers 69.0 mA/cm² above the band gap of 0.29 eV, of which a film 500 nm thick on a mirror, with no reflection at its front, absorbs 68.2. With only the radiative loss of a perfect absorber with that gap, a film's efficiency would be 4.4%.", "Spin–orbit coupling, which is left out, narrows the least direct gap by 0.10 eV, and may move the onsets by as much. A solar cell's efficiency could be far from this one.", "Spin–orbit coupling may invert these bands, which would make this spectrum's edge false.", "The onsets share the error of HSE06's gap. In our tests on 27 semiconductors to which it gave under 1 eV, HSE06 missed the measured gap by 0.2 eV on average.", "The remaining notes are on the crystal's structure and ground state.", "Another structure of this formula, one from Alexandria in space group R-3m, lies 10 meV per atom below the crystal.", "In r²SCAN+rVV10, a gap as narrow as this crystal's is often half the real one, or less."]}, "run_times": {"this_property": ["HSE06 single point with band energies, 3 runs (16 atoms, 54 k-points): from 35 s (bands at 4 k-points) to 87 s (bands at 17 k-points) on 32 vCPUs (AMD EPYC), summing to 3.3 min.", "r²SCAN+rVV10 single point with independent-particle optics (16 atoms, 64 k-points, 196 bands, k·p interpolation between the k-points): 2.5 min on 4 vCPUs (AMD EPYC).", "r²SCAN+rVV10 single point with independent-particle optics (16 atoms, 64 k-points, 1 k-point for the optics, 22 empty bands): 67 s on 4 vCPUs (AMD EPYC).", "Together these used 2.0 vCPU-hours."]}}